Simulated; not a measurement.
{"property": "XPS core-level shifts at a defect", "host": "Hf₀.₅Zr₀.₅O₂ in hafnia's polar orthorhombic form, with Hf and Zr in alternate (001) planes", "formula": "HfZrO4", "space_group": "Pc", "defect": "F on a site of O next to an interstitial H", "symbol": "F_O–H_i(-2)", "charge": -2, "series": ["Core-level shifts of F in Hf₀.₅Zr₀.₅O₂ in hafnia's polar orthorhombic form, with Hf and Zr in alternate (001) planes", "Core-level shifts of the host's atoms around a guest on a site of O next to an interstitial H in Hf₀.₅Zr₀.₅O₂ in hafnia's polar orthorhombic form, with Hf and Zr in alternate (001) planes"], "method": "Every value is calculated by DFT, and not measured, in the plane-wave PAW program VASP 6.6.1. The cell has 144 sites, on a lattice from r²SCAN in our DFT code, with one mean-value k-point, a cutoff of 410 eV and the PAW files F, H, Hf_sv_GW, O and Zr_sv. The start is the lowest state of this charge in an earlier search of many sites, shapes and spins, in r²SCAN and HSE06. Its relaxation is in the meta-GGA r²SCAN, as a closed shell. That state's bonds, charges and core levels are used to choose at most three atoms, within 5.5 Å of the defect. On that structure, r²SCAN, the screened hybrid HSE06 and the GGA PBEsol give each one's binding energy as the difference of two total energies (ΔSCF), without and with a whole core hole. Its electron leaves the cell, the valence electrons relax, and the atoms and the other core electrons are held. The hole has no spin, and there is no spin–orbit coupling. Such an energy holds a constant of the PAW file, so only its shift is given, from a reference in the same supercell. Our own code aligns each cell with the perfect one by its far atoms' core levels, and takes out the potential of a charged defect's images, as Kumagai and Oba's point charges (Phys. Rev. B 89, 195205) in the crystal's calculated static permittivity. Bader charges are from critic2, with the smooth valence density summed in the whole density's basins, so they can differ from all-electron ones. The warm-ups start from neutral atoms' density, which in a charged cell draws a harmless warning from VASP's mixer (BRMIX).", "definitions": "A positive shift is to a higher binding energy. It's that between two peaks of one sample, with one Fermi level, in the limit of few defects. A defect that moves the Fermi level also moves all the peaks together, which isn't counted. A charged defect's own potential is counted, with no screening by free carriers or by a nearby defect of the other sign. The initial-state part is from the Kohn–Sham core level in the ground state, and the screening part is the rest, which is negative where the electrons screen the hole better than at the reference. The final state is the one that an SCF with a closed shell reached, and there are no satellites, widths or intensities. Few atoms lie beside a dilute defect, so a shift doesn't show that its peak could be seen. A small v is a vacancy.", "lab_check": "This method missed its lab check, whose mark was a mean miss of 25%. On 36 shifts of a host's atom with one or two known bonds changed, r²SCAN's mean miss was 0.63 eV, or 56% of the measured shifts' mean size (59% in HSE06 and 52% in PBEsol). Of the 34 that were measured at 0.3 eV or more, it gave 33 the right sign and 1 almost no shift, but it gave the smaller shift of Si–H in silicon the wrong sign. All are lines of O, C, Si, Ge or As, so no metal's line was checked, and none was measured at a lone defect in a bulk crystal. They are of the same bond at a surface, at an interface or in a film, where its strain, screening and charge differ. Our shift was too large in 13 of the 14 where our defect was charged (mostly O–H), and too small in 15 of the 22 where it was neutral. On 6 shifts between two forms of a guest, mostly in heavily doped or implanted samples, r²SCAN's mean miss was 2.55 eV (89%), with every sign right. Most of that miss is from two shifts in SiO₂ between forms of opposite charge, which it made about 2.5 times too large.", "known_error": "In our tests in r²SCAN, a cell about twice as large moved 35 shifts at 16 charged defects by a mean 0.02 eV (1.5% of their mean size) and at most 0.08, and 12 shifts at 6 neutral ones by a mean 0.04 eV (6%) and at most 0.15, at a deep defect in silicon. A cutoff of 600 eV with harder PAW files for the light elements moved 20 shifts by a mean 0.01 eV (0.7%). Like atoms' core levels in the perfect cells differ by up to 0.04 eV, and mostly by under 0.01, so a shift of under 0.1 eV means little. Searching 61 defects again, with three times the random moves, found a lower state at 7 of their 183 stable charges (4%).", "notes": ["H has no core level."], "lines": [{"line": "F 1s", "atom": "F1", "which": "the defect's own F", "neighbours_in_r²SCAN": "1 Hf at 2.18 Å, 2 Zr at 2.24 to 2.33 Å and 5 O at 2.52 to 2.72 Å", "Bader_charge_in_r²SCAN_e": -0.82, "against": "the line of F_O(+1) in the same crystal", "shift_eV": {"r²SCAN": -0.85, "HSE06": -0.87, "PBEsol": -0.76}, "agreement_between_methods": "The three methods agree on the sign. They span 0.11 eV, or 13% of their mean size.", "parts_in_r²SCAN_eV": {"initial_state": -0.77, "screening": -0.08}, "alignment_and_images_included_in_r²SCAN_eV": -0.36, "reference_sites_in_r²SCAN": [{"neighbours": "2 Hf at 2.14 to 2.28 Å, 1 Zr at 2.32 Å and 5 O at 2.49 to 2.73 Å", "Bader_charge_e": -0.81}]}, {"line": "Zr 3d", "atom": "Zr3", "which": "the Zr whose bonds the defect changes most, or one of several such, which is on or near a site of its own, 1.9 Å from the nearest part of the defect", "neighbours_in_r²SCAN": "1 H at 1.92 Å, 6 O at 2.16 to 2.88 Å and 1 F at 2.24 Å", "Bader_charge_in_r²SCAN_e": 2.06, "against": "the line of Zr in the perfect crystal", "shift_eV": {"r²SCAN": -1.96, "HSE06": -2.22, "PBEsol": -1.72}, "agreement_between_methods": "The three methods agree on the sign. They span 0.50 eV, or 25% of their mean size.", "parts_in_r²SCAN_eV": {"initial_state": -1.17, "screening": -0.79}, "alignment_and_images_included_in_r²SCAN_eV": -0.22, "reference_sites_in_r²SCAN": [{"neighbours": "7 O at 2.04 to 2.26 Å", "Bader_charge_e": 2.67}]}, {"line": "O 1s", "atom": "O16", "which": "the O whose bonds the defect changes most, or one of several such, which is on or near a site of its own, 2.7 Å from the nearest part of the defect", "neighbours_in_r²SCAN": "2 Hf at 2.05 to 2.14 Å and 2 Zr at 2.06 to 2.88 Å", "Bader_charge_in_r²SCAN_e": -1.3, "against": "the line of O on the same kind of site in the perfect crystal", "shift_eV": {"r²SCAN": -0.66, "HSE06": -0.7, "PBEsol": -0.64}, "shift_from_the_mean_line_of_all_its_sites_eV": {"r²SCAN": -0.45, "HSE06": -0.47, "PBEsol": -0.42}, "agreement_between_methods": "The three methods agree on the sign. They span 0.06 eV, or 9% of their mean size.", "parts_in_r²SCAN_eV": {"initial_state": -0.66, "screening": 0.0}, "alignment_and_images_included_in_r²SCAN_eV": -0.21, "reference_sites_in_r²SCAN": [{"is_this_atom's": true, "share": 0.25, "neighbours": "2 Hf at 2.12 to 2.24 Å and 2 Zr at 2.15 to 2.26 Å", "Bader_charge_e": -1.34, "shift_from_the_mean_eV": 0.21}, {"share": 0.25, "neighbours": "2 Hf at 2.13 to 2.25 Å and 2 Zr at 2.13 to 2.26 Å", "Bader_charge_e": -1.34, "shift_from_the_mean_eV": 0.23}, {"share": 0.25, "neighbours": "2 Hf at 2.04 to 2.13 Å and 1 Zr at 2.17 Å", "Bader_charge_e": -1.32, "shift_from_the_mean_eV": -0.22}, {"share": 0.25, "neighbours": "2 Zr at 2.04 to 2.16 Å and 1 Hf at 2.13 Å", "Bader_charge_e": -1.32, "shift_from_the_mean_eV": -0.22}]}], "structure_in_r²SCAN": {"shape": "One F lies 0.36 Å from a 3-fold site of O, with 1 Hf at 2.18 Å, 1 H at 2.22 Å, 2 Zr at 2.24 to 2.33 Å and 5 O at 2.52 to 2.72 Å. One H lies between the sites, with 2 Zr at 1.92 to 2.21 Å, 1 Hf at 2.04 Å, 2 O at 2.10 to 2.23 Å and 1 F at 2.22 Å. Those two atoms are 2.22 Å apart. Of the host's other atoms, these have drawn together: O–Zr from 3.45 to 2.60 Å. The site of O that holds F is of kind 4 of 4, which has 2 Zr at 2.04 to 2.16 Å and 1 Hf at 2.13 Å in the perfect crystal.", "largest_force_eV_per_Å": 0.03, "triplet_above_the_closed_shell_at_this_structure_and_k_point_eV": 1.02, "nearest_and_most_shifted_atoms": {"columns": "atom, x, y and z (Å from the defect's middle), Bader charge (e), and initial-state shift (eV; F 1s, Hf 4f, O 1s and Zr 3d) from its own site in the perfect crystal, or for one of the defect's own atoms from its reference", "rows": ["F1 0.681 -0.268 -0.836 -0.82 -0.77", "H2 -0.681 0.269 0.837 -0.55 –", "Zr3 -0.610 -1.600 0.412 +2.06 -1.17", "Hf4 -0.023 0.889 2.661 +2.60 -0.14", "O5 -1.611 2.043 1.468 -1.33 -0.35", "Hf6 -0.062 0.936 -2.489 +2.67 +0.06", "Zr7 -2.793 0.694 0.329 +2.38 -0.77", "O8 -0.677 -1.073 2.624 -1.31 -0.29", "Zr9 2.402 0.950 0.147 +2.66 -0.06", "O10 -1.868 -0.555 -1.020 -1.32 -0.41", "O11 1.300 2.153 -1.165 -1.34 -0.17", "O12 3.170 -0.756 -0.640 -1.32 -0.17", "O13 1.727 -0.094 -3.184 -1.32 -0.28", "O14 1.711 -0.107 1.873 -1.33 -0.04", "O15 -1.279 1.987 -1.148 -1.33 -0.35", "O16 1.376 -2.869 -1.249 -1.30 -0.66", "O17 1.070 -2.755 1.350 -1.34 -0.51", "Hf18 -2.616 -1.779 2.685 +2.39 -0.90", "O19 -4.220 2.290 1.414 -1.34 -0.43", "O20 -4.015 2.317 -1.181 -1.34 -0.55"]}, "references": {"F_O(+1)": "One F lies on a 3-fold site of O, with 2 Hf at 2.14 to 2.28 Å, 1 Zr at 2.32 Å and 5 O at 2.49 to 2.73 Å. The site of O that holds F is of kind 3 of 4, which has 2 Hf at 2.04 to 2.13 Å and 1 Zr at 2.17 Å in the perfect crystal."}, "primitive_cell_Å": ["0.0000 5.0511 0.0000", "-0.0077 0.0000 5.0781", "5.2654 0.0000 -0.0080"], "supercell_matrix": [[-2, 1, -1], [1, -2, -1], [-1, -2, 1]], "nearest_image_Å": 12.5}, "run_times": ["r²SCAN relaxation in VASP, with core levels and a triplet's single point, 2 runs (144 to 145 atoms): 876 to 914 s each on 16 vCPUs (AMD EPYC).", "r²SCAN relaxation of the perfect cell in VASP, with core levels (144 atoms): 748 s on 16 vCPUs (AMD EPYC).", "r²SCAN single point in VASP, and its Bader charges in critic2, 3 runs (144 to 145 atoms): 203 to 243 s each on 16 vCPUs (AMD EPYC, Intel Xeon).", "r²SCAN single points without a core hole and with each, in VASP, from a semilocal warm-up, 4 runs (144 to 145 atoms): 449 to 1,071 s each on 16 vCPUs (AMD EPYC, Intel Xeon).", "HSE06 single point without a core hole, in VASP, from a semilocal warm-up, 3 runs (144 to 145 atoms): 1,034 to 1,276 s each on 16 vCPUs (AMD EPYC, Intel Xeon).", "HSE06 single point with a core hole, in VASP, from a semilocal warm-up, 9 runs (144 to 145 atoms): 953 to 1,873 s each on 16 vCPUs (AMD EPYC, Intel Xeon).", "PBEsol single points without a core hole and with each, in VASP, from a semilocal warm-up, 4 runs (144 to 145 atoms): 162 to 752 s each on 16 vCPUs (AMD EPYC, Intel Xeon).", "PBEsol single point without a core hole, in VASP, from a semilocal warm-up (144 atoms): 122 s on 16 vCPUs (AMD EPYC)."]}